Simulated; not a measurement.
{"formula": "C12H12O6P2", "space_group": "P2_1/c", "property": "orbital make-up of the electronic states", "method": {"name": "r²SCAN+rVV10, with Löwdin's projections of the states", "program": "our DFT code", "known_error": "In our tests on 61 crystals, our DFT code and VASP agreed within 0.05 eV on a centre and 1 point on a share nine times in ten, but another choice of orbitals often changes a share by 10 to 60% of itself, and typically moves a centre by 0.1 eV, or by 0.3 for an early metal's d and 0.7 for a metal's p."}, "notes": ["Our DFT code projects the states on free atoms' orbitals, made orthogonal by Löwdin's method, and our own script averages over energy, so counts and shares are approximate.", "A shell's centre is the mean energy of the middle 80% of its filled states, over all its element's atoms, and its marks are the means around their 10% and 90% points. Its count includes its share of the bonds, so a formally empty shell has one too.", "What a shell has below the lowest energy that is counted, as in the 2s bands of N, O and F, is left out, so its count can be short.", "Energies are from the valence-band top, and states are counted down to −12 eV. A shell may have gaps between its marks, so its centre is a mean and needn't be a level. Weight in a distant band can pull a mark far out, and the centre too.", "The shares of the highest filled and the lowest empty state are means over any states that are degenerate with them. Those within 0.3 eV can differ, since a flatter band nearby can outweigh that state.", "The rest of the states lies in shells that aren't named, such as most elements' outer s, or in no orbital, as between the atoms.", "The remaining notes are on the crystal's structure and ground state.", "In a crystal of molecules, the gap in r²SCAN+rVV10 was typically 35 to 45% narrower than by G₀W₀ in our tests."], "values": {"filled_shells": {"C 2p": {"electrons_per_atom": 2.9, "centre_eV": -4.41, "lower_mark_eV": -9.3, "upper_mark_eV": -0.8}, "H 1s": {"electrons_per_atom": 0.6, "centre_eV": -6.14, "lower_mark_eV": -10.0, "upper_mark_eV": -2.7}, "P 3p": {"electrons_per_atom": 1.3, "centre_eV": -6.25, "lower_mark_eV": -9.3, "upper_mark_eV": -3.3}, "O 2p": {"electrons_per_atom": 5.0, "centre_eV": -3.97, "lower_mark_eV": -8.7, "upper_mark_eV": -1.7}}, "shares_within_0.3_eV_of_the_valence_band_top_percent": {"C 2p": 92, "O 2p": 6, "the rest": 1}, "shares_within_0.3_eV_of_the_conduction_band_bottom_percent": {"C 2p": 89, "P 3p": 3, "O 2p": 3, "H 1s": 1, "the rest": 5}, "shares_of_the_highest_filled_state_percent": {"C 2p": 93, "O 2p": 5, "the rest": 1}, "shares_of_the_lowest_empty_state_percent": {"C 2p": 88, "P 3p": 3, "O 2p": 3, "H 1s": 1, "the rest": 6}}, "structure": {"cell": {"a": 13.05, "b": 6.896, "c": 6.628, "beta": 100.14}, "sites": [["C", "4e", 0.0498, 0.0019, 0.461], ["C", "4e", 0.0544, 0.0698, 0.2632], ["C", "4e", 0.143, 0.562, 0.0814], ["C", "4e", 0.1478, 0.0785, 0.1913], ["C", "4e", 0.2366, 0.5543, 1.01], ["C", "4e", 0.2401, 0.0181, 0.3146], ["H", "4e", 0.0153, 0.6182, 0.3373], ["H", "4e", 0.1447, 0.6183, 0.2344], ["H", "4e", 0.1488, 0.1319, 0.0377], ["H", "4e", 0.307, 0.6053, 0.107], ["H", "4e", 0.3636, 0.1139, 0.9041], ["H", "4e", 0.4909, 0.6766, 0.7848], ["P", "4e", 0.3604, 0.0408, 0.2245], ["O", "4e", 0.3367, 0.0085, 0.9886], ["O", "4e", 0.4087, 0.2382, 0.2753], ["O", "4e", 0.4249, 0.6308, 0.83]], "relaxed_in": "r²SCAN+rVV10", "starting_structure": "a measured one from the Crystallography Open Database"}, "ground_state": {"method": "r²SCAN+rVV10", "program": "our DFT code", "energy_above_hull_meV_per_atom": 107, "magnetic_order": "none"}, "run_times": {"this_property": ["Our DFT code, r²SCAN+rVV10 single point with density of states (64 atoms, 48 k-points, 360-point k-mesh for the density of states): 80 s on 16 vCPUs (AMD EPYC)."]}}